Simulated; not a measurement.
{"formula": "NaGdSiS4", "space_group": "P2_1", "property": "relaxed structure and formation energy", "method": {"name": "r²SCAN", "program": "dft", "known_error": "On compounds other than oxides and halides in our tests, it missed measured formation enthalpies by 0.06 eV per atom and volumes by 1.6% on average. Its competing phases and elements may have used any of our builds. Put on one zero, their energies agreed within 0.13 meV per atom in nine of ten, but about one magnetic run in fifty ended in another state."}, "notes": ["A learned potential took the relaxation's first steps, and DFT finished it. No distortion of lower symmetry was looked for, except any that an order of spins or orbitals brings, so the crystal may be unstable against one.", "The hull is built from a list of measured and predicted phases of these elements, in the same method. Most of those were relaxed by a learned potential and then loosely by DFT, which in a few left the potential's cell as it was.", "A label such as S1 counts that element's sites, in the structure's order.", "Our list of phases has no other structure of this formula, so none was compared.", "The gap in r²SCAN is typically 20 to 30% too narrow, by our tests.", "r²SCAN can choose the wrong magnetic order, or give one to a crystal that really has none."], "caution": "Some of these results are doubtful; see the notes after them.", "values": {"formation_energy_eV_per_atom": -1.55, "energy_above_hull_meV_per_atom": 0, "cohesive_energy_eV_per_atom": 4.63, "band_gap_eV": 2.9, "gap_is_direct": false, "least_direct_gap_eV": 2.92, "density_g_per_cm3": 3.49, "volume_Å3_per_atom": 22.91, "magnetic_order": "antiferromagnetic", "kind_of_order_is_decided_in_this_method": false, "net_moment_μB_per_formula_unit": 0.0, "dimensions_of_bonding": 3, "is_polar": true, "nearest_neighbours_Å": {"Si–S": 2.09, "Gd–S": 2.77, "Na–S": 2.9}, "neighbours": {"Na": "7 S at 2.90 to 3.21 Å", "Gd": "7 S at 2.77 to 2.99 Å", "Si": "4 S (1 at 2.09 and 3 at 2.13 Å) [SiS₄ tetrahedron, angles 101 to 114°]", "S1": "1 Si at 2.09 Å, 1 Gd at 2.77 Å and 2 Na at 2.90 and 3.01 Å", "S2": "1 Si at 2.13 Å, 2 Gd at 2.83 and 2.99 Å and 1 Na at 3.08 Å", "S3 and S4": "1 Si at 2.13 Å, 2 Gd at 2.83 to 2.90 Å and 2 Na at 2.97 to 3.21 Å"}, "shortest_distances_of_other_pairs_Å": {"Gd–Si": 3.36, "Na–Si": 3.54, "Na–Gd": 3.93}, "lowest_mixture_of_other_formulas": [{"formula": "Gd4Si3S12", "space_group": "P2_1/c", "share_of_atoms": 0.388, "formation_energy_eV_per_atom": -1.624, "structure_is_from": "the Materials Project"}, {"formula": "Na2Si2S5", "space_group": "Cmcm", "share_of_atoms": 0.367, "formation_energy_eV_per_atom": -1.066, "structure_is_from": "the Materials Project"}, {"formula": "NaGdS2", "space_group": "R-3m", "share_of_atoms": 0.245, "formation_energy_eV_per_atom": -2.098, "structure_is_from": "the Materials Project"}], "energy_above_that_mixture_meV_per_atom": -15}, "structure": {"cell": {"a": 6.42, "b": 6.627, "c": 7.852, "beta": 106.25}, "sites": [["Na", "2a", 0.2367, 0, 0.4377], ["Gd", "2a", 0.2749, 0.9751, 0.9471], ["Si", "2a", 0.2687, 0.4387, 0.1898], ["S", "2a", 0.0654, 0.4221, 0.3561], ["S", "2a", 0.0841, 0.3888, 0.9223], ["S", "2a", 0.4641, 0.7038, 0.2258], ["S", "2a", 0.4888, 0.7102, 0.7556]], "relaxed_in": "r²SCAN", "before_relaxation": {"source": "a guess, made by putting other elements into another crystal's structure, and relaxing or resizing it with learned potentials", "space_group": "P2_1", "cell": {"a": 6.409, "b": 6.637, "c": 7.901, "beta": 106.34}, "sites": [["Na", "2a", 0.2291, 0, 0.4372], ["Gd", "2a", 0.2775, 0.9638, 0.9487], ["Si", "2a", 0.2678, 0.4307, 0.1881], ["S", "2a", 0.0642, 0.4149, 0.3531], ["S", "2a", 0.0833, 0.382, 0.9223], ["S", "2a", 0.4666, 0.6932, 0.227], ["S", "2a", 0.4922, 0.6999, 0.758]]}}, "notes_on_the_results": {"notes": ["The lowest orders that were compared lie within 1 meV per magnetic atom of each other, so in this method the crystal would order only below about 10 K, if at all, unless other pairs of spins couple more strongly.", "Through its 7 S, Na shares faces with 2 Gd, edges with 2 Na and 2 Si, and corners with 2 Na, 6 Gd and 3 Si. Through its 7 S, Gd shares faces with 2 Na, edges with 2 Gd and 3 Si, and corners with 6 Na, 2 Gd and 1 Si. Through its 4 S, Si shares edges with 2 Na and 3 Gd, and corners with 3 Na and 1 Gd.", "The formation energy is relative to bcc Na, ferromagnetic hcp Gd, diamond Si and orthorhombic S₈.", "The relaxed crystal is itself among the listed phases, one built by analogy with a form of KYSiS₄.", "The magnetic order is undecided, since the lowest states are too close to rank with confidence.", "The gap depends on the order: in r²SCAN and on the same k-points, another state, with a net moment of 7.0 μB per formula unit, has a gap that is 0.06 eV narrower.", "The band gap is indirect, from a point near k = (0.41, 0, −0.59) to the zone-boundary point k = (0.5, 0.5, 0). The least direct gap lies at the zone-boundary point k = (0.5, 0, −0.5). Here k is in the reciprocal axes of the conventional cell."]}, "run_times": {"relaxation_and_ground_state": ["The learned potential PET-OMat, first guess at the structure, which DFT may not use (14 atoms): 10 s on 4 vCPUs (AMD EPYC).", "r²SCAN single point, 12 runs (spin-polarised): from 19 s (14 atoms, 24 k-points, light settings) to 29 s (28 atoms, 12 k-points, light settings) on 4 vCPUs (Intel Xeon), summing to 4.9 min.", "r²SCAN single point, 4 runs (spin-polarised): from 12 s (28 atoms, 12 k-points, light settings) to 29 s (14 atoms, 120 k-points) on 16 vCPUs, summing to 81 s.", "r²SCAN relaxation (14 atoms, 30 k-points, spin-polarised, 6 steps): 33 s on 16 vCPUs (Intel Xeon).", "r²SCAN single point with band energies, 3 runs (14 atoms, 120 k-points, spin-polarised): from 52 s (bands at 30 k-points) to 77 s (bands at 114 k-points) on 16 vCPUs (Intel Xeon), summing to 3.1 min.", "Together these used 1.7 vCPU-hours."]}}